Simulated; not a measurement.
{"formula": "YbS2Cl2", "space_group": "P-1", "property": "orbital make-up of the electronic states", "method": {"name": "r²SCAN+rVV10, with Löwdin's projections of the states", "program": "our DFT code", "known_error": "In our tests on 61 crystals, our DFT code and VASP agreed within 0.05 eV on a centre and 1 point on a share nine times in ten, but another choice of orbitals often changes a share by 10 to 60% of itself, and typically moves a centre by 0.1 eV, or by 0.3 for an early metal's d and 0.7 for a metal's p."}, "notes": ["Our DFT code projects the states on free atoms' orbitals, made orthogonal by Löwdin's method, and our own script averages over energy, so counts and shares are approximate.", "A shell's centre is the mean energy of the middle 80% of its filled states, over all its element's atoms, and its marks are the means around their 10% and 90% points. Its count includes its share of the bonds, so a formally empty shell has one too.", "Energies are from the Fermi level, and states are counted down to −12 eV, or −17 for Yb 5d, S 3p and Cl 3p. A shell may have gaps between its marks, so its centre is a mean and needn't be a level. Weight in a distant band can pull a mark far out, and the centre too.", "Densities of states are of both spins, and are converged to about 5%, except beside narrow peaks and in dips. Those at the Fermi level are averaged over about 0.1 eV, so beside a steep edge they take in its tail.", "The rest of the states lies in shells that aren't named, such as most elements' outer s, or in no orbital, as between the atoms. Most metals' empty p shells aren't projected on, so their neighbours' counts and shares take in part of that weight.", "The d shell of Yb is wide enough to take in part of the neighbours' states, so its weight in the filled states and at the Fermi level can be too high.", "These states are calculated without spin–orbit coupling, which would split Yb 4f.", "The remaining notes are on the crystal's structure and ground state.", "r²SCAN binds trivalent Yb too weakly, by about 0.6 eV for each Yb atom beyond its usual error, and divalent YbCl₂ by 0.4, in our tests against measurement. It also puts Yb's filled 4f levels too high, which narrows the gap of a compound of divalent Yb or closes it.", "r²SCAN+rVV10 can give a metal moments that are too large, or that the real one lacks, and can choose the wrong order."], "caution": "The crystal's structure or ground state is in some doubt; see the notes after the results.", "structure": {"cell": {"a": 4.308, "b": 6.748, "c": 8.44, "alpha": 88.92, "beta": 83.95, "gamma": 90.03}, "sites": [["Yb", "2i", 0.2264, 0.2495, 0.1027], ["S", "2i", 0.1936, 0.7934, 0.4396], ["S", "2i", 0.208, 0.1967, 0.4369], ["Cl", "2i", 0.281, -0.0017, 0.8483], ["Cl", "2i", 0.2826, 0.5025, 0.8406]], "relaxed_in": "r²SCAN+rVV10", "starting_structure": "a calculated one from the Alexandria database"}, "values": {"filled_shells": {"Yb 5d": {"electrons_per_atom": 1.5, "centre_eV": null, "lower_mark_eV": null, "upper_mark_eV": -3.6}, "Yb 4f": {"electrons_per_atom": 13.6, "centre_eV": -0.73, "lower_mark_eV": -1.0, "upper_mark_eV": -0.4}, "S 3p": {"electrons_per_atom": 4.1, "centre_eV": -3.92, "lower_mark_eV": null, "upper_mark_eV": -1.2}, "Cl 3p": {"electrons_per_atom": 5.4, "centre_eV": -4.65, "lower_mark_eV": -5.8, "upper_mark_eV": -3.6}}, "states_at_the_fermi_level_per_eV_per_atom": 0.99, "mean_states_per_eV_per_atom_in_ranges_from_the_fermi_level": {"−1.5 to 0 eV": 1.96, "−0.3 to 0 eV": 0.57, "0 to 0.3 eV": 0.38, "0 to 1.5 eV": 0.22}, "shares_at_the_fermi_level_percent": {"Yb 4f": 86, "S 3p": 11, "Cl 3p": 1, "Yb 5d": 1, "the rest": 1}, "states_at_the_fermi_level_per_eV_per_atom_of_its_element": {"Yb 5d": 0.031, "Yb 4f": 4.25, "S 3p": 0.27, "Cl 3p": 0.036}}, "ground_state": {"method": "r²SCAN+rVV10", "program": "our DFT code", "energy_above_hull_meV_per_atom": 90, "magnetic_order": "ferromagnetic", "kind_of_order_is_decided_in_this_method": false}, "notes_on_the_results": {"notes": ["Part of Yb 5d lies far down, among the s bands, which pull its lower mark down to −16.7 eV, and can pull its centre too, which comes out at −7.83 eV, so neither is given as a value.", "Part of S 3p lies far down, among the s bands, which pull its lower mark down to −8.0 eV, so that isn't given as a value.", "Within 1.5 eV of the Fermi level the density of states, per eV and atom and averaged over about 0.1 eV, is highest (8.28) at −0.80 eV. It stays above half of that from −0.93 to −0.73 eV. Within 1.5 eV of the Fermi level it is lowest (0.084) at +0.50 eV.", "The remaining notes are on the crystal's structure and ground state.", "The crystal's relaxation moved far from the starting structure.", "The magnetic order is undecided, since the lowest states are too close to rank with confidence.", "With an open 4f shell on Yb, the crystal may really have a gap: in our tests r²SCAN left none in NaYbS₂, to which HSE06 gave 2.2 eV.", "Spin–orbit coupling takes the ground state's largest spin moment from 0.32 to 0.22 μB."]}, "run_times": {"this_property": ["Our DFT code, r²SCAN+rVV10 single point with density of states, 2 runs (10 atoms, 1,200-point k-mesh for the density of states, spin-polarised): 4.5 min (240 k-points) and 6.8 min (728 k-points) on 16 vCPUs (Intel Xeon)."]}}